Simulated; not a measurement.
{"formula": "YMgAu", "space_group": "P-62m", "property": "Mössbauer parameters", "of": {"nucleus": "197Au"}, "method": {"name": "r²SCAN", "program": "dft", "known_error": "Those of linear gold(I) were 11 to 38% too small, and those of square-planar gold(III) up to 1.9 mm/s off, most of all where the measured one is near zero."}, "notes": ["Spin–orbit coupling is left out, which can move the gradients at and beside Au. In our tests it moved some heavy elements' by next to nothing, and Bi's in Bi₂Se₃ by over half.", "The line was fitted to shifts from −1.47 to +2.45 mm/s, so one outside that range may be further off."], "caution": "Some of these results are doubtful; see the notes after them.", "structure": {"cell": {"a": 7.573, "c": 4.102}, "sites": [["Y", "3f", 0.4113, 0, 0], ["Mg", "3g", 0.7546, 0, 0.5], ["Au", "1a", 0, 0, 0], ["Au", "2d", "1/3", "2/3", 0.5]], "relaxed_in": "r²SCAN", "starting_structure": "a calculated one from the Materials Project"}, "values": {"sites": {"Au1": {"isomer_shift_mm_per_s": null, "quadrupole_splitting_mm_per_s": 0.71, "Vzz_1e21_V_per_m2": 6.69, "asymmetry": 0, "Vzz_axis": "along c"}, "Au2": {"isomer_shift_mm_per_s": null, "quadrupole_splitting_mm_per_s": 1.73, "Vzz_1e21_V_per_m2": 16.3, "asymmetry": 0, "Vzz_axis": "along c"}}}, "ground_state": {"method": "r²SCAN", "program": "dft", "energy_above_hull_meV_per_atom": 0, "magnetic_order": "none"}, "notes_on_the_results": {"notes": ["The parameters are for atoms at rest. Velocities are for the γ ray of 77.3 keV. The splitting has the sign of eQVzz, for the ground level's tabulated quadrupole moment Q of +547 mb (Stone, IAEA, INDC(NDS)-0833, 2021). A site's number counts its element's sites in the structure's order.", "At Au1 the isomer shift comes out as +6.16 mm/s.", "At Au1, a coarser mesh of k-points changes the quadrupole splitting by 0.11 mm/s.", "At Au2 the isomer shift comes out as +6.44 mm/s.", "By Löwdin's projections in the DFT code, Au1's d orbitals hold 9.73 electrons, and dxy + dx²−y² − (dxz + dyz)/2 − dz² is −0.04, with z along the axis of Vzz; Au2's d orbitals hold 9.62 electrons, and dxy + dx²−y² − (dxz + dyz)/2 − dz² is +0.02, with z along the axis of Vzz. These counts move charge from anions to cations, so they compare only between sites with like neighbours, and to about 0.03 electron. A positive imbalance makes Vzz more positive, but uneven p orbitals, which aren't counted, often outweigh it.", "The isomer shift is against a source in Pt, from the density at the nucleus by a straight line that is fitted to the measured shifts of 12 sites. It misses those by nearly a fifth of their range, so the shift isn't given as a value."]}, "run_times": {"this_property": ["r²SCAN single point with electric field gradients (9 atoms, 2,420 k-points): 2.4 min on 4 vCPUs (Intel Xeon).", "r²SCAN single point with electric field gradients on a coarser k-mesh as a check (9 atoms, 1,296 k-points): 43 s on 4 vCPUs (Intel Xeon).", "r²SCAN single point (9 atoms, 588 k-points): 35 s on 4 vCPUs (AMD EPYC).", "Together these used 15 vCPU-minutes."]}}